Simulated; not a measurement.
{"formula": "TaVNi", "space_group": "Amm2", "property": "plasma frequency and Fermi velocity", "method": {"name": "r²SCAN", "program": "The DFT code and BoltzTraP2 26.3.1", "known_error": "In our tests on 28 metals, its plasma frequencies missed the measured ones by 13% in the median and were mostly too high, most of all in the magnets Fe and FeSn, at 1.7 and 2.6 times the measured."}, "notes": ["BoltzTraP2 interpolated the bands from 1512 irreducible k-points. The sums over the Fermi surface are at 300 K, without spin–orbit coupling. The plasma frequency is Drude's, unscreened. All electrons are taken to have one mean free path λ, which isn't calculated. Correlations that make electrons heavier are left out."], "values": {"plasma_frequency_eV": 2.01, "rms_fermi_velocity_1e5_m_per_s": 1.64, "resistivity_times_mean_free_path_1e-16_ohm_m2": 21.2, "lowest_plasma_frequency_eV": 1.73, "highest_plasma_frequency_eV": 2.33, "resistivity_times_mean_free_path_along_best_axis_1e-16_ohm_m2": 17.0, "resistivity_times_mean_free_path_along_worst_axis_1e-16_ohm_m2": 26.9}, "structure": {"cell": {"a": 8.008, "b": 4.878, "c": 8.439}, "sites": [["Ta", "4c", 0.1942, 0, 0], ["Ta", "4c", 0.3157, 0, 0.3347], ["V", "2a", 0, 0, 0.4868], ["V", "2b", 0.5, 0, 0.8149], ["V", "4d", 0, 0.2457, 0.2459], ["Ni", "4c", 0.2556, 0, 0.6595], ["Ni", "4e", 0.5, 0.2444, 0.0633]], "relaxed_in": "r²SCAN", "starting_structure": "a calculated one from the Materials Project"}, "ground_state": {"method": "r²SCAN", "program": "dft", "energy_above_hull_meV_per_atom": 12, "magnetic_order": "none"}, "notes_on_the_results": {"notes": ["The plasma frequency is 2.33 eV along b, 1.93 along c and 1.73 along a, with a root mean square of 2.01. On their own k-mesh, these sums have 0.80 states per eV and atom at the Fermi level.", "The resistivity times λ is 17.0 × 10⁻¹⁶ Ω m² along b, 22.1 along c and 26.9 along a, with a harmonic mean of 21.2."]}, "run_times": {"this_property": ["r²SCAN single point with band energies, 8 runs (12 atoms, 288 k-points): from 16 s (bands at 93 k-points) to 50 s (bands at 756 k-points) on 16 vCPUs (AMD EPYC), summing to 4.8 min.", "BoltzTraP2, band interpolation and Boltzmann transport, 4 runs (12 atoms, 10 bands): from 5 s (93 irreducible k-points) to 10 s (1,512 irreducible k-points) on 4 vCPUs (AMD EPYC), summing to 26 s.", "Together these used 79 vCPU-minutes."]}}